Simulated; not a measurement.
{"formula": "NaCoZnH6", "space_group": "P312", "property": "refractive index and optical absorption", "method": {"name": "r²SCAN by independent particles, moved to HSE06's gap, without excitons, local fields, phonons or spin–orbit coupling", "program": "dft"}, "notes": ["The onsets share the error of HSE06's gap. In our tests on eight compounds of Cr, Fe, Co or Ni without moments, HSE06's gap was always wider than the measured one, by 0.5 to 2.3 eV, about as much as it lay above plain r²SCAN's.", "Coordinates of k are in the reciprocal axes of the conventional cell.", "The remaining notes are on the crystal's structure and ground state.", "The gap in r²SCAN is typically 20 to 30% too narrow, by our tests."], "caution": "Some of these results are doubtful; see the notes after them.", "structure": {"cell": {"a": 4.403, "c": 4.864}, "sites": [["Na", "1a", 0, 0, 0], ["Co", "1d", "1/3", "2/3", 0.5], ["Zn", "1f", "2/3", "1/3", 0.5], ["H", "6l", 0.0521, 0.3995, 0.3064]], "relaxed_in": "r²SCAN", "starting_structure": "a calculated one from the Alexandria database"}, "values": {"refractive_index_at_long_wavelengths": 1.91, "electronic_permittivity": 3.67, "refractive_index_at_589_nm": 1.96, "refractive_index_at_589_nm_by_polarisation": {"across c": 2.04, "along c": 1.79}, "birefringence_at_long_wavelengths": 0.222, "birefringence_at_589_nm": 0.25, "abbe_number": 27, "onset_of_direct_absorption_at_1_per_μm_eV": 4.11, "onset_above_band_gap_eV": 1.12, "onset_of_direct_absorption_at_10_per_μm_eV": 5.84, "direct_absorption_at_589_nm_per_μm": 0, "efficiency_of_an_ideal_solar_cell_0.5_μm_thick_by_direct_absorption_percent": 0.0}, "ground_state": {"method": "r²SCAN", "program": "dft", "energy_above_hull_meV_per_atom": 0, "magnetic_order": "none"}, "notes_on_the_results": {"notes": ["The shift to HSE06's gap, of 1.90 eV, is probably set by d or f levels. It would then be false for the other transitions, and this spectrum far from the real one.", "Every transition is moved up by 1.90 eV, which makes the least direct gap 4.00 eV, as in HSE06. The band gap in HSE06 is 2.99 eV, and without phonons nothing is absorbed between the two.", "The transition across r²SCAN's least direct gap, at a point near k = (0.33, 0.33, 0.44), is weak: its Kane energy 2|p|²/m is 0.01 eV, as a mean over polarisations (0.00 across c and 0.04 along c). The first transition at that point whose mean Kane energy is 1 eV or more lies 1.89 eV higher.", "The polarisations' onsets lie close together: their spread, from where one reaches 1 per μm to where all do, is 0.01 eV.", "Up to 11 eV, the mean ε₂, smoothed by 0.1 eV, has peaks of 7.7 at 6.3 eV, 7.2 at 7.4 eV and 3.8 at 8.6 eV.", "Sunlight (AM1.5G) offers 1.9 mA/cm² above the band gap of 2.99 eV, of which a film 500 nm thick on a mirror, with no reflection at its front, absorbs 0.0 by direct transitions. With only the radiative loss of a perfect absorber with that gap, a film's efficiency would be 0.0%. With so indirect a gap a real film also absorbs with a phonon's help, as silicon does, and could be far more efficient.", "If this gap lies between the filled and the empty d levels of Co, HSE06 may overstate it, since in pyrite it sets such levels over 1 eV farther apart than GW does (Zhang and Jiang, 2021, Front. Chem. 9, 747972). The onsets would then be too high, and the index too low."], "on_the_method": {"known_error": "In our test on pyrite, in which so large a shift was set by d levels, this method put the edge of absorption over 1 eV too high."}}, "run_times": {"this_property": ["HSE06 single point with band energies (9 atoms, 5×5×5 k-mesh, bands at 4 k-points): 13 s on 16 vCPUs (Intel Xeon).", "r²SCAN single point with independent-particle optics (9 atoms, 294 k-points, 49 bands, k·p interpolation between the k-points): 49 s on 4 vCPUs (Intel Xeon).", "r²SCAN single point with independent-particle optics (9 atoms, 294 k-points, 1 k-point for the optics, 18 empty bands): 17 s on 4 vCPUs (Intel Xeon).", "Together these used 7.9 vCPU-minutes."]}}